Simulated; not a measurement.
{"formula": "YPt2Cu3", "space_group": "P6/mmm", "property": "electric field gradients and quadrupole couplings", "method": {"name": "r²SCAN", "program": "dft", "known_error": "These runs use's own PAW data, which differ from the ground state's."}, "notes": ["The gradients are for atoms at rest. Vzz is the tensor's principal value of largest size. A coupling is the size of eQVzz/h, for the isotope's tabulated quadrupole moment Q (Stone, IAEA, INDC(NDS)-0833, 2021).", "Spin–orbit coupling is left out, which can move the gradients at and beside Pt. In our tests it moved some heavy elements' by next to nothing, and Bi's in Bi₂Se₃ by over half.", "We haven't compared a gradient at Pt with measurement, so the known error doesn't cover it."], "caution": "Some of these results are doubtful; see the notes after them.", "values": {"sites": {"Y": {"Vzz_1e21_V_per_m2": 15.0, "asymmetry": 0.0}, "Pt": {"Vzz_1e21_V_per_m2": -10.5, "asymmetry": 0.0, "Vzz_axis": "along c"}, "Cu": {"Vzz_1e21_V_per_m2": 5.19, "asymmetry": 0.35, "isotope": "63Cu", "quadrupole_coupling_size_MHz": 27.6, "highest_NQR_line_MHz": 14.1}}}, "structure": {"cell": {"a": 5.095, "c": 4.253}, "sites": [["Y", "1a", 0, 0, 0], ["Pt", "2c", "1/3", "2/3", 0], ["Cu", "3g", 0.5, 0, 0.5]], "relaxed_in": "r²SCAN", "starting_structure": "a calculated one from the Alexandria database"}, "ground_state": {"method": "r²SCAN", "program": "dft", "energy_above_hull_meV_per_atom": 17, "magnetic_order": "none"}, "notes_on_the_results": {"notes": ["By Löwdin's projections in the DFT code, Pt's d orbitals hold 9.19 electrons, and dxy + dx²−y² − (dxz + dyz)/2 − dz² is +0.07, with z along the axis of Vzz. These counts move charge from anions to cations, so they compare only between sites with like neighbours, and to about 0.03 electron. A positive imbalance makes Vzz more positive, but uneven p orbitals, which aren't counted, often outweigh it.", "The gradient at Pt is what is left of large parts that cancel.", "At Y and Cu, a coarser mesh of k-points may change the gradient by up to a quarter, or by 0.04 × 10²¹ V/m² where it is small."]}, "run_times": {"this_property": ["r²SCAN single point with electric field gradients (6 atoms, 4,864 k-points): 35 s on 4 vCPUs (Intel Xeon).", "r²SCAN single point with electric field gradients on a coarser k-mesh as a check (6 atoms, 2,535 k-points): 34 s on 4 vCPUs (Intel Xeon).", "r²SCAN single point (6 atoms, 1,200 k-points): 19 s on 4 vCPUs (AMD EPYC).", "Together these used 5.9 vCPU-minutes."]}}